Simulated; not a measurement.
{"series": "The Al vacancy on NiAl (CsCl type)", "what_changes": "the face", "about": "These values are gathered from the members' own records, and the series may have further members that aren't given here. A pair of members is compared in the methods that have both. The methods disagree on it if two put it in opposite orders, each by more than any stated margin, and it's otherwise too close to tell if one is within that margin. Signs are counted likewise. A percentage is null where the mean size is within the margin. Agreement between methods doesn't show that they're right.", "quantities": [{"quantity": "its migration barrier in the easiest direction, in eV", "methods_and_checks": ["Plane-wave DFT, on the structures of each member's meta-GGA, which began from a learned potential's search. PBEsol and RPBE are single points. A migration barrier is the highest saddle of the lowest route found on which the defect advances without end, over the lowest form that has the same atoms, which needn't lie on that route. The faces are bare and relaxed, and are ideal cuts unless a note says otherwise. A plane's energy here is the mean of an ideal cut's two sides, so a single face of another plane can be lower. This method missed its lab check. The main method differed from 11 measured barriers of a metal's own adatom, on faces of Al, Cu, Ir, Rh and W, by 22% on average (9 too high), and gave no value for 1 more. Our limit for passing is 20%. Vacancies, formation energies and compounds' faces are unchecked."], "members": [{"member": "(100)"}, {"member": "(110)", "note": "Its cell has 80 sites.", "r²SCAN": 1.21, "PBEsol": 1.11, "RPBE": 1.07}, {"member": "(111)", "note": "Its cell has 99 sites. In r²SCAN the Ni adatom on (111) forms for under 0.15 eV, so in equilibrium this face wouldn't stay as it was cut.", "r²SCAN": 1.2, "PBEsol": 1.14, "RPBE": 1.07}, {"member": "(210)"}, {"member": "(211)", "note": "Its cell has 96 sites.", "r²SCAN": 1.31, "PBEsol": 1.18, "RPBE": 1.24}]}, {"quantity": "its activation energy in the easiest direction, with its effective formation from the bulk at the exact composition, in eV", "methods_and_checks": ["Plane-wave DFT, on the structures of each member's meta-GGA, which began from a learned potential's search. PBEsol and RPBE are single points. A migration barrier is the highest saddle of the lowest route found on which the defect advances without end, over the lowest form that has the same atoms, which needn't lie on that route. The faces are bare and relaxed, and are ideal cuts unless a note says otherwise. A plane's energy here is the mean of an ideal cut's two sides, so a single face of another plane can be lower. This method missed its lab check. The main method differed from 11 measured barriers of a metal's own adatom, on faces of Al, Cu, Ir, Rh and W, by 22% on average (9 too high), and gave no value for 1 more. Our limit for passing is 20%. Vacancies, formation energies and compounds' faces are unchecked."], "members": [{"member": "(110)", "note": "Its cell has 80 sites.", "r²SCAN": 2.87, "PBEsol": 2.82, "RPBE": 2.42}, {"member": "(111)", "note": "Its cell has 99 sites. In r²SCAN the Ni adatom on (111) forms for under 0.15 eV, so in equilibrium this face wouldn't stay as it was cut.", "r²SCAN": 1.69, "PBEsol": 1.67, "RPBE": 1.35}, {"member": "(210)"}, {"member": "(211)", "note": "Its cell has 96 sites.", "r²SCAN": 1.98, "PBEsol": 1.92, "RPBE": 1.75}]}]}